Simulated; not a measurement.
{"formula": "Ba3FeO5", "space_group": "Fmmm", "property": "magnetocrystalline anisotropy and orbital moments", "method": {"name": "r²SCAN with spin–orbit coupling, by second variation with a local stand-in for r²SCAN's exchange–correlation kernel in the spins' response", "program": "dft", "known_error": "On 20 ferromagnetic metals in our tests, given their measured structures and orders, it had the measured easy direction for 15 and the anisotropy constant within a factor of two for 10, but another order can reverse its sign."}, "notes": ["These values belong to the calculated collinear order, which may well not be the real one, and another order would have others.", "The finest k-mesh has 1,000 points, with 172 empty bands and a smearing of 0.1 eV.", "An element's sites are numbered as they come in the structure.", "The remaining notes are on the crystal's structure and ground state.", "Another structure of this formula, one from our own calculations in space group I422, lies 19 meV per atom below the crystal.", "r²SCAN+U can choose the wrong magnetic order, or give one to a crystal that really has none.", "With a U, an order of the d orbitals can distort a crystal far more than it really does."], "caution": "The crystal's structure or ground state is in some doubt; see the notes after the results.", "structure": {"cell": {"a": 10.134, "b": 10.386, "c": 11.83}, "sites": [["Ba", "8f", 0.25, 0.25, 0.25], ["Ba", "8g", 0.1745, 0, 0], ["Ba", "8h", 0, 0.3221, 0], ["Fe", "8i", 0, 0, 0.2507], ["O", "8e", 0.25, 0.25, 0], ["O", "16m", 0, 0.1368, 0.1526], ["O", "16n", 0.1351, 0, 0.3463]], "relaxed_in": "r²SCAN+U (U = 2.5 eV on Fe)", "starting_structure": "a calculated one from the Alexandria database"}, "values": {"anisotropy_constant_MJ_per_m3": null}, "ground_state": {"method": "r²SCAN+U", "program": "dft", "energy_above_hull_meV_per_atom": 26, "magnetic_order": "ferromagnetic", "kind_of_order_is_decided_in_this_method": false}, "notes_on_the_results": {"notes": ["None of the figures below is given as a value, since r²SCAN opens a gap that the crystal lacks in its ground state.", "Spin–orbit coupling is added to the collinear state by second variation. In r²SCAN the spin moments within atomic spheres are Fe 2.89, O3 0.10, O2 0.21 μB. This calculation leaves out the U, so its moments and gap differ from the ground state's. The net spin moment gives μ₀M = 0.30 T. Without spin–orbit coupling, and on a rough k-mesh, the gap is about 0.1 eV, though the ground state's bands touch or overlap between its points.", "The easiest direction comes out as b. Spins along c cost 0.64 meV per magnetic atom more, and along a, the hardest, 0.84. The barrier between the first two is K = 0.66 MJ/m³.", "Orbital moments within atomic spheres, in second variation, with the spins along b and then along c, and positive where parallel to the atom's spin: Fe −0.012 and 0.007; O3 0.005 and 0.003; O2 −0.001 and 0.003 μB.", "The remaining notes are on the crystal's structure and ground state.", "The crystal's relaxation began in space group I4/mcm with 18 atoms in the primitive cell, and didn't keep that symmetry.", "The magnetic order is undecided, since the lowest states are too close to rank with confidence.", "The crystal comes out as a metal with its U, which suits insulators: a U favours moments, and an order of charges or orbitals that would open a gap can be missed."]}, "run_times": {"this_property": ["r²SCAN single point with force-theorem magnetic anisotropy, 2 runs (18 atoms, 5×5×5 k-mesh, spin-polarised): 54 s and 2.5 min (10×10×10 k-mesh for the non-self-consistent bands) on 16 vCPUs (AMD EPYC).", "pymatgen, Ewald sums of magnetic dipoles: 1 s on 4 vCPUs (Intel Xeon).", "Together these used 55 vCPU-minutes."]}}